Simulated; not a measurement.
{"formula": "Na2Sm2PaS6", "space_group": "C2/m", "property": "magnetic ground state among collinear orders", "method": {"name": "r²SCAN+rVV10", "program": "our DFT code", "known_error": "On compounds of Ce, Yb and the actinides in our tests, it told rightly whether a magnet has a net moment or is an antiferromagnet in 29 of 41, and gave moments to 30 of 43 that have no magnetic order. Its competing phases and elements may have used any of our builds. Put on one zero, their energies agreed within 0.13 meV per atom in nine of ten, but about one magnetic run in fifty ended in another state."}, "notes": ["The moments are spins alone, and a site's is that within a sphere whose radius is about 0.4 of its atom's shortest bond.", "The values with spin–orbit coupling rest on a further run, with no atom moved and the spins started along c. All the others leave it out. That run, and the one without it on the same k-points, are VASP's in r²SCAN, since our DFT code can't add it with our PAW files that hold 4f electrons in the core. VASP's hold them there too.", "Few compounds of Pa have been made, so a missing competing phase is likelier than usual.", "Sm is calculated as trivalent, with its 4f electrons held in the core, so their moment and levels are left out. Its PAW file is pslibrary's, regenerated with an added f projector that was set by agreement with VASP.", "Sm's empty 4f level may really lie below the conduction band, and narrow the gap.", "A partly filled 5f shell has several states in r²SCAN, and a calculation can end in one that is up to 0.1 eV per atom above the lowest, with another gap and another ranking of the magnetic orders.", "The moments on protactinium are the spins alone, without the orbital moment, which opposes the spin and is usually as large or larger. The real moments on protactinium, and their order, may be quite different, or they may vanish.", "r²SCAN puts the filled 5f levels of protactinium too high and the empty ones too low, so the real gap may be much wider than r²SCAN's.", "The ground state's values with spin–orbit coupling are our DFT code's without it, plus the changes that VASP finds in r²SCAN, since our DFT code can't add it with our PAW files that hold 4f electrons in the core."], "caution": "Some of these results are doubtful; see the notes after them.", "structure": {"cell": {"a": 7.044, "b": 12.135, "c": 6.942, "beta": 109.72}, "sites": [["Na", "4g", 0, 0.1693, 0], ["Sm", "4h", 0, 0.335, 0.5], ["Pa", "2c", 0, 0, 0.5], ["S", "4i", 0.2452, 0, 0.2702], ["S", "8j", 0.2373, 0.1653, 0.7291]], "relaxed_in": "r²SCAN+rVV10", "starting_structure": "a calculated one from the Alexandria database"}, "values": {"magnetic_order_without_4f_moments": "ferromagnetic", "kind_of_order_is_decided_in_this_method": false, "net_moment_without_4f_moments_μB_per_formula_unit": 1.0, "magnetisation_without_4f_moments_T": 0.042, "site_moments_without_4f_moments_μB": {"Pa": 0.89}, "with_spin_orbit": {"sizes_of_spin_moments_without_4f_moments_μB": {"Pa": 0.86}, "net_spin_moment_without_4f_moments_μB_per_formula_unit": 0.95}, "without_it_on_the_same_k_points": {"sizes_of_spin_moments_without_4f_moments_μB": {"Pa": 0.9}, "net_spin_moment_without_4f_moments_μB_per_formula_unit": 1.0}, "list_of_orders": [{"order": "parallel spins", "energy_meV_per_magnetic_atom": 0}, {"order": "spins opposed in all of the Pa–Pa pairs at 6.94 Å and none at 7.02 Å", "energy_meV_per_magnetic_atom": 0.1}, {"order": "spins opposed in none of the Pa–Pa pairs at 6.94 Å and half at 7.02 Å", "energy_meV_per_magnetic_atom": 3.2}, {"order": "spins opposed in all of the Pa–Pa pairs at 6.94 Å and half at 7.02 Å", "energy_meV_per_magnetic_atom": 3.2}]}, "ground_state": {"method": "r²SCAN+rVV10", "program": "our DFT code", "energy_above_hull_meV_per_atom": 43}, "notes_on_the_results": {"notes": ["By their coarse meshes of k-points, the list's energies can be several meV off.", "The magnetic order is undecided, since the lowest states are too close to rank with confidence. One of them has opposed spins and no net moment, and the values are for another.", "This is the lowest state found from eight collinear starts. The list's distances and energies, per Pa, are from rougher runs with fewer k-points, on the structure relaxed from parallel spins. With the full k-points, and relaxed only where that promised a gain, the best other state lies 0.1 meV per Pa higher. In the rougher runs, an opposed order at +3.2 meV per Pa has a gap in r²SCAN+rVV10 that is 0.07 eV wider than parallel spins'. The list leaves out further states, from +3.3 up.", "The ground state's band edges weren't searched for again with spin–orbit coupling, so its gap with that may be too wide."]}}